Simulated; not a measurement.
{"formula": "CrRhAs", "space_group": "P-62m", "property": "altermagnetism and spin splitting", "method": {"name": "r²SCAN", "program": "dft", "known_error": "Its classing of a given order agreed with a second analysis for all 137 antiferromagnets in our tests, so it is as sure as the calculated order and structure."}, "notes": ["These values belong to the calculated collinear order, which may well not be the real one, and another order would have others.", "The remaining notes are on the crystal's structure and ground state.", "r²SCAN can give a metal moments that are too large, or that the real one lacks, and can choose the wrong order.", "r²SCAN's large moments on Cr made several metals' volumes over 5% too large in our tests."], "caution": "The crystal's structure or ground state is in some doubt; see the notes after the results.", "structure": {"cell": {"a": 6.438, "c": 3.747}, "sites": [["Cr", "3f", 0.4086, 0, 0], ["Rh", "3g", 0.7448, 0, 0.5], ["As", "1a", 0, 0, 0], ["As", "2d", "1/3", "2/3", 0.5]], "relaxed_in": "r²SCAN", "starting_structure": "a measured one from the Crystallography Open Database"}, "values": {"is_altermagnet": false, "largest_spin_moment_within_a_sphere_μB": 3.42}, "measured": ["Measured: ordered moment 2.21 μB (for Cr, 3.5 K, neutron powder diffraction)."], "ground_state": {"method": "r²SCAN", "program": "dft", "energy_above_hull_meV_per_atom": 0, "magnetic_order": "antiferromagnetic"}, "notes_on_the_results": {"notes": ["In the calculated order, spins are opposed in 1/3 of the Cr–Cr pairs at 3.38 Å and in none at 3.75 Å. The real crystal's pattern can be another.", "It isn't an altermagnet, since a translation takes one spin's atoms to the other's, which makes the two spins' bands the same at every k-point. None of the orders that were searched is one.", "The remaining notes are on the crystal's structure and ground state.", "Learned potentials relaxed some other structures of this formula and put them higher, and DFT didn't calculate them, so one may still be lower.", "A non-collinear magnetic order, of which none was calculated, is likely to be lower.", "In its magnetic order, a distortion strains the crystal by up to 0.3% and shifts atoms by up to 0.04 Å, which is averaged out in the structure that is given."]}}